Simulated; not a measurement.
{"formula": "Rb4TlCl5", "space_group": "I4/m", "property": "Bader charges", "method": {"name": "r²SCAN+rVV10, with Bader's analysis of the density", "program": "our DFT code", "known_error": "In our tests on over 100 crystals, our DFT code's and VASP's mean charges of an element differed by 0.01 e in the median, and by about 0.3 e at most, in perchlorates, where our DFT code's match a calculation with all the electrons."}, "notes": ["A Bader charge is not an oxidation state: in a salt it's usually smaller, and in an alloy it also counts how the atoms share the space.", "Our own script averages the atoms' charges, and gives any maximum of the density on a bond between two like atoms of a non-metal or metalloid to those atoms.", "The values leave out spin–orbit coupling.", "The remaining notes are on the crystal's structure and ground state.", "Without spin–orbit coupling, the gap in r²SCAN+rVV10 of a halide of Tl or Pb is typically about 10% too narrow.", "With spin–orbit coupling a gap in r²SCAN+rVV10 is usually too narrow, so it needn't be nearer the real one than the gap without."], "structure": {"cell": {"a": 10.286, "c": 6.506}, "sites": [["Rb", "8h", 0.2011, 0.4002, 0], ["Tl", "2a", 0, 0, 0], ["Cl", "2b", 0, 0, 0.5], ["Cl", "8h", 0.0982, 0.703, 0]], "relaxed_in": "r²SCAN+rVV10", "starting_structure": "a calculated one from the Alexandria database"}, "values": {"mean_charges_e": {"Rb": 0.85, "Tl": 0.72, "Cl": -0.82}, "mean_basin_volumes_Å3": {"Rb": 28.6, "Tl": 33.8, "Cl": 38.3}}, "ground_state": {"method": "r²SCAN+rVV10", "program": "our DFT code", "energy_above_hull_meV_per_atom": 11, "magnetic_order": "none"}, "run_times": {"this_property": ["Our DFT code, r²SCAN+rVV10 single point with Bader charges (10 atoms, 108 k-points): 20 s on 4 vCPUs (Intel Xeon)."]}}